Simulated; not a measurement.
{"title": "HF breaking the last Si–N back bond of (*NH)SiF₂(CH₃), with H₂O as the proton's relay, on α-cristobalite SiO₂(101) with 4.9 single silanols per nm²", "sort": "cleavage of the last back bond", "process": "chemical etching, by neutral molecules or atoms in a vacuum, with no ions, light or solvent", "equation": "(*NH)SiF₂(CH₃) + HF(g) + H₂O(g) → *NH₂ + H₂O(g) + SiF₃(CH₃)(g)", "notation": "A star marks an atom that is bound to the rest of the solid, a dot a dangling bond, and (g) one molecule or atom in the gas.", "surface": "α-cristobalite SiO₂(101) with 4.9 single silanols per nm². In place of one OH, a further Si atom with CH₃, F and F was bound to the surface through NH.", "molecules": ["HF, hydrogen fluoride", "H₂O, water"], "series": [{"series": "A molecule breaks one of a surface atom's bonds (the etchant: HF; the surface: α-cristobalite SiO₂(101) with 4.9 single silanols per nm²; the site: 1; the bond: to *NH (a back bond); the atom's end groups: F₂(CH₃); the atom's bonds to the solid: 1; the added atom: Si through NH)", "what_changes": "the proton's relay", "here": "H₂O"}, {"series": "A molecule breaks one of a surface atom's bonds (the etchant: HF; the proton's relay: H₂O; the surface: α-cristobalite SiO₂(101) with 4.9 single silanols per nm²; the site: 1; the bond: to *NH (a back bond); the atom's bonds to the solid: 1; the added atom: Si through NH)", "what_changes": "the atom's end groups", "here": "F₂(CH₃)"}], "method": {"slab": "The slab was cut from the bulk crystal, with two sheets of tetrahedra. Its lowest layers are held at the bulk's places, and their cut bonds are capped with H. Its top was annealed with the learned potential PET-MAD-S 1.6, and r²SCAN+rVV10 then chose among several forms. For this record DFT relaxed all but the 40 held atoms of the slab's 119 (Si₃₃CH₁₉NO₆₃F₂), in a periodic cell of 12.86 by 12.86 Å at 99° (1.63 nm²) that is 25 Å high. The cell's sides and the held atoms' places were set beforehand, with our DFT code, another plane-wave PAW code.", "dft": "Plane-wave PAW DFT in VASP 6.6.1, with a cutoff of 500 eV, the Γ point alone, Gaussian smearing of 0.01 eV and a dipole correction. Each gas is one molecule in a box, at the same cutoff. The PAW datasets are VASP's C_GW_new, F_GW_new, H_GW, N_GW_new, O_GW_new and Si, whose projectors are applied in real space on slabs. Structures were converged on r²SCAN+rVV10's own forces, to 0.03 eV/Å unless a doubt says otherwise, by our optimiser, in which a learned potential only chooses the next point. Each energy is then a single point from a fresh start, with its total moment held at a whole number. Where a closed shell on a slab had orbitals that polarise easily, or a narrow gap, a start with opposed moments was tried too, and a triplet if that won, if the gap was narrow or, in r²SCAN+rVV10, if one atom had filled and empty levels close together. A molecule with a small gap was tried at other total moments. Other methods began from r²SCAN+rVV10's moments, and on a slab kept an open shell's total. The lowest state is given, and that search can miss a lower one. The values in HSE06-D3(BJ), rev-vdW-DF2 and RPBE are such single points on r²SCAN+rVV10's structures, and not those methods' own minima or saddles. RPBE has no dispersion term, so can put a state that dispersion binds, as it does a large adsorbed molecule, far too high. The values on a finer k-mesh are single points on the same structures. Short launches in RPBE start each run, seed its spins, and print the charges of r²SCAN+rVV10's orbitals, which they then hold still. Their energies and forces, of which VASP can warn, aren't used. HSE06's exact exchange is on VASP's coarser grid (PRECFOCK = Fast), which by an estimate puts about 1% of such cases off by 0.02 to 0.05 eV, or over 10% of a small value.", "search": "Paths were searched with the potential PET-MAD (PET-MAD-S 1.6, learned from r²SCAN without spin), with D3(BJ) added. From 1 choice of reacting atoms it relaxed 179 poses with the bonds half made, tried to climb from 26 of them to saddles, and drove the bonds from 16 other starts, and found 13 paths, repeats included. 3 of the lowest paths were then tried in DFT. The record gives one that runs downhill from the gas if there is one, and otherwise the lowest, preferring those without side reactions. Each saddle has a negative curvature in DFT, and was followed down on both sides. A lower path, or another reaction altogether, may exist. Any barrier between the gas and the path's start wasn't searched for in DFT. Beside those counts, a second search from 37 new starts, with another learned potential, offered DFT one further path. The path that is given came from it. The lowest product was also sought by a second search, from new starts. Adsorbed forms were then sought again, by 236 relaxations on PET-MAD, this time also keeping those in which a proton passes to a base. DFT relaxed none of the new forms.", "clusters": "A value “on a cluster” is the slab's in HSE06-D3(BJ), plus the named method's less HSE06-D3(BJ)'s on CH10F3NOSi2, which is cut from each structure around the reacting atoms, with H on its 3 cut bonds. A gas is its own cluster. Those runs are PySCF's, all-electron and scalar-relativistic (X2C), with density fitting and no counterpoise correction. The functionals are in x2c-TZVPPall with added diffuse functions, and the VV10 and rVV10 terms are evaluated on densities that were converged without them. CCSD(T) is on restricted Hartree–Fock orbitals in x2c-TZVPPall, with a frozen core, and without the empty natural orbitals that MP2 and HSE06 hardly fill. MP2 adds those orbitals and the step to x2c-QZVPPall with diffuse functions, without extrapolating. Whatever the cluster leaves out, such as most of a molecule's binding by dispersion, stays the hybrid's. As a test of the cut, the change from r²SCAN+rVV10 to HSE06-D3(BJ) in the barrier differs by 0.06 eV between cluster and slab, or 10% of that value. In six steps of deposition, ωB97M-V's values on a cluster lay a mean 0.07 eV (6%) from its values on the whole slab in our DFT code, mostly binding more, and 0.19 eV (25%) for one adsorption.", "zero_point_terms": "They are harmonic, from the vibrations of 15 atoms at and around the reacting bonds, with all the others held. DFT's are from central differences of 0.03 Å, which soften the turning of an X–H, so that a free H₂'s or HF's reads up to about 200i cm⁻¹. "}, "known_errors": ["Where 17 saddles from the same search were set against experiments, mostly for small molecules on silicon and metals, r²SCAN+rVV10's energy from the gas was off by 0.38 eV on average (70% of their mean size), and too low in 16. Against seven measured activation energies of eliminations from silanes, halodisilanes and germanes in the gas, r²SCAN+rVV10 with zero-point terms was off by 0.18 eV on average (8%), and missed our mark on the changes between like reactions (0.28 eV off, or about 100% of their mean size). On those molecules ωB97M-V (7%) and CCSD(T) (5%) met our marks. The highest step of one atom's removal didn't predict the measured activation energies of eight whole etches of Si and SiO₂, and missed our mark. Three of those, all by halogens or their atoms, had a stage for which no path to a stable product was found, and the other five were off by 0.8 eV on average (about 80%). These checks, and any counts of repeated searches, are from calculations in our DFT code, another code. The quickest 26 of 28 steps that were searched afresh in both codes had the same sort of outcome, though in one a search found only a part of the path. Their r²SCAN+rVV10 barriers and other energies differed by a mean 0.018 eV (under 2%), and by at most 0.05 eV but for two reaction energies (0.13 and 0.28 eV), whose searches probably found different products. The other 2 weren't compared.", "In a random 44 steps with a whole barrier, a harder search from another seed moved that by a mean 0.04 eV (3%), and lowered no highest saddle by over 0.05 eV, but in two it found only a barrier 0.3 or 0.5 eV (5 or 48%) higher. Of eight with a partial or stray path, it lowered one by 1.05 eV (75% of those barriers' mean). Of 11 with no barrier, it gave a saddle in one. ", "Energies are electronic ones, extrapolated to no smearing, with no zero-point, thermal or entropy terms and no spin–orbit coupling. They hold for this slab and coverage, and the slab's size wasn't varied for this case.", "A lower adsorbed form may still lie nearby. "], "reacting_bonds": {"mechanism_searched": "The reacting Si atom gains F, and the N atom from which it parts gains H. The proton goes by way of H₂O, which takes it and gives up one of its own.", "site_and_mechanism": "by a relay", "bonds_to_form": ["Si112–F120", "O122–H121", "N111–H123"], "bonds_to_break": ["F120–H121", "O122–H123", "Si112–N111"]}, "outcome": "Two saddles were found on the path. The step's largest rise is from the adsorbed complex to the products apart.", "values": [{"quantity": "barrier", "definition": "The energy of saddle 1 less that of the adsorbed complex. It's the path's largest rise from a minimum to a later saddle. The path itself starts 0.16 eV above the latter, and no barrier between those two was calculated.", "eV": {"r²SCAN+rVV10": 0.58, "CCSD(T) on a cluster": 0.78, "HSE06-D3(BJ)": 0.72, "rev-vdW-DF2": 0.62, "RPBE": 0.91, "ωB97M-V on a cluster": 0.68, "r²SCAN+rVV10 on a finer k-mesh": 0.58}, "agreement": "The slab's 3 methods with dispersion span 0.14 eV, or 24% of r²SCAN+rVV10's value.", "zero_point_term_to_add_eV": {"r²SCAN+rVV10": 0.0}}, {"quantity": "saddle's energy from the gas", "definition": "The energy of saddle 1 less that of the reactants apart. It's negative where the saddle lies below the gas's level.", "eV": {"r²SCAN+rVV10": -0.84, "CCSD(T) on a cluster": -0.43, "HSE06-D3(BJ)": -0.61, "rev-vdW-DF2": -0.71, "RPBE": 0.15, "ωB97M-V on a cluster": -0.58, "r²SCAN+rVV10 on a finer k-mesh": -0.84}, "agreement": "The slab's 3 methods with dispersion agree on the sign, and span 0.23 eV, or 27% of r²SCAN+rVV10's value. RPBE, without dispersion, has the opposite sign to r²SCAN+rVV10.", "zero_point_term_to_add_eV": {"r²SCAN+rVV10": 0.19}}, {"quantity": "reverse barrier", "definition": "The energy of saddle 1 less that of the path's end. It's the largest such rise on the way back from the path's end.", "eV": {"r²SCAN+rVV10": 0.56, "CCSD(T) on a cluster": 0.85, "HSE06-D3(BJ)": 0.64, "rev-vdW-DF2": 0.54, "RPBE": 1.07, "ωB97M-V on a cluster": 0.72, "r²SCAN+rVV10 on a finer k-mesh": 0.56}, "agreement": "The slab's 3 methods with dispersion span 0.10 eV, or 18% of r²SCAN+rVV10's value.", "zero_point_term_to_add_eV": {"r²SCAN+rVV10": -0.01}}, {"quantity": "largest rise", "definition": "Each method's own largest rise from one state to a later one, between the reactants and the products, among the states that it calculated. In r²SCAN+rVV10 it's from the adsorbed complex to the products apart.", "eV": {"r²SCAN+rVV10": 0.89, "CCSD(T) on a cluster": 0.8, "HSE06-D3(BJ)": 0.9, "rev-vdW-DF2": 0.82, "RPBE": 0.91, "ωB97M-V on a cluster": 0.84, "r²SCAN+rVV10 on a finer k-mesh": 0.89}, "agreement": "The slab's 3 methods with dispersion span 0.08 eV, or 9% of r²SCAN+rVV10's value.", "zero_point_term_to_add_eV": {"r²SCAN+rVV10": -0.12}}, {"quantity": "adsorption energy", "definition": "The energy of the adsorbed complex less that of the reactants apart. It's negative where the gas binds, before it reacts. Only places near the reacting sites were searched.", "eV": {"r²SCAN+rVV10": -1.42, "CCSD(T) on a cluster": -1.21, "HSE06-D3(BJ)": -1.33, "rev-vdW-DF2": -1.32, "RPBE": -0.76, "ωB97M-V on a cluster": -1.26, "r²SCAN+rVV10 on a finer k-mesh": -1.42}, "agreement": "The slab's 3 methods with dispersion agree on the sign, and span 0.10 eV, or 7% of r²SCAN+rVV10's value. RPBE, without dispersion, has the same sign as r²SCAN+rVV10.", "zero_point_term_to_add_eV": {"r²SCAN+rVV10": 0.19}}, {"quantity": "reaction energy", "definition": "The energy of the products apart less that of the reactants apart. It's negative where the step releases energy. The surface after was relaxed from this path's end, and may not be in its lowest form.", "eV": {"r²SCAN+rVV10": -0.53, "CCSD(T) on a cluster": -0.48, "HSE06-D3(BJ)": -0.43, "rev-vdW-DF2": -0.5, "RPBE": -0.85, "ωB97M-V on a cluster": -0.47, "r²SCAN+rVV10 on a finer k-mesh": -0.53}, "agreement": "The slab's 3 methods with dispersion agree on the sign, and span 0.10 eV, or 19% of r²SCAN+rVV10's value. RPBE, without dispersion, has the same sign as r²SCAN+rVV10.", "zero_point_term_to_add_eV": {"r²SCAN+rVV10": 0.07}}, {"quantity": "reaction energy to the lowest product found", "definition": "The same equation's energy, to the lowest product of a separate search over sites and conformers, which a learned potential proposed and DFT relaxed. No path to that product was calculated. This case's series take this value. Its route or site: by a relay. In it N111 is bonded to H119, H123 and Si81; H123 is bonded to N111.", "eV": {"r²SCAN+rVV10": -0.64, "HSE06-D3(BJ)": -0.54, "rev-vdW-DF2": -0.64, "RPBE": -0.89, "r²SCAN+rVV10 on a finer k-mesh": -0.64}, "agreement": "The slab's 3 methods with dispersion agree on the sign, and span 0.10 eV, or 16% of r²SCAN+rVV10's value. RPBE, without dispersion, has the same sign as r²SCAN+rVV10."}, {"quantity": "reaction energy before anything leaves", "definition": "The energy of the path's end less that of the reactants apart.", "eV": {"r²SCAN+rVV10": -1.39, "CCSD(T) on a cluster": -1.28, "HSE06-D3(BJ)": -1.25, "rev-vdW-DF2": -1.25, "RPBE": -0.91, "ωB97M-V on a cluster": -1.31, "r²SCAN+rVV10 on a finer k-mesh": -1.39}, "agreement": "The slab's 3 methods with dispersion agree on the sign, and span 0.14 eV, or 10% of r²SCAN+rVV10's value. RPBE, without dispersion, has the same sign as r²SCAN+rVV10.", "zero_point_term_to_add_eV": {"r²SCAN+rVV10": 0.2}}, {"quantity": "desorption energy of what leaves", "definition": "The energy of the products apart less that of the path's end. It includes the surface's relaxation afterwards, and no barrier to it was searched for.", "eV": {"r²SCAN+rVV10": 0.86, "CCSD(T) on a cluster": 0.8, "HSE06-D3(BJ)": 0.83, "rev-vdW-DF2": 0.75, "RPBE": 0.06, "ωB97M-V on a cluster": 0.84, "r²SCAN+rVV10 on a finer k-mesh": 0.86}, "agreement": "The slab's 3 methods with dispersion agree on the sign, and span 0.11 eV, or 13% of r²SCAN+rVV10's value. RPBE, without dispersion, has the same sign as r²SCAN+rVV10.", "zero_point_term_to_add_eV": {"r²SCAN+rVV10": -0.13}}], "rate_constants": {"about": "log₁₀ of rates in s⁻¹ over one saddle at one site, by harmonic transition-state theory. Each takes its method's energies, and r²SCAN+rVV10's quantum vibrations of the atoms that the zero-point terms cover, with those under 50 cm⁻¹ raised to that. The spread is that of the methods with dispersion. It isn't the whole error, since tunnelling, other paths, anharmonic motion and the other atoms' entropy are left out. None is given where a barrier is too low for the theory, or from a molecule that the method binds by under 3kT. They haven't been checked against measurements, and aren't rates of growth or etching.", "tables": [{"of": "From the adsorbed complex over saddle 1. The molecule can desorb instead, so this doesn't rank gases by how readily they react. The products lie above this saddle, so the whole step can be far slower.", "rates": [{"celsius": 25, "log10_per_second": {"r²SCAN+rVV10": 2.0, "CCSD(T) on a cluster": -1.4, "HSE06-D3(BJ)": -0.3, "rev-vdW-DF2": 1.5, "RPBE": -3.6, "ωB97M-V on a cluster": 0.4}, "spread_in_decades": 3.4}, {"celsius": 250, "log10_per_second": {"r²SCAN+rVV10": 6.1, "CCSD(T) on a cluster": 4.1, "HSE06-D3(BJ)": 4.7, "rev-vdW-DF2": 5.8, "RPBE": 2.9, "ωB97M-V on a cluster": 5.2}, "spread_in_decades": 2.0}, {"celsius": 600, "log10_per_second": {"r²SCAN+rVV10": 8.2, "CCSD(T) on a cluster": 7.0, "HSE06-D3(BJ)": 7.4, "rev-vdW-DF2": 8.0, "RPBE": 6.3, "ωB97M-V on a cluster": 7.6}, "spread_in_decades": 1.2}]}, {"of": "Backwards from the path's end over saddle 1. The molecule can desorb instead, so this doesn't rank gases by how readily they react.", "rates": [{"celsius": 25, "log10_per_second": {"r²SCAN+rVV10": 1.8, "CCSD(T) on a cluster": -3.2, "HSE06-D3(BJ)": 0.3, "rev-vdW-DF2": 2.0, "RPBE": null, "ωB97M-V on a cluster": -1.1}, "spread_in_decades": 5.2}, {"celsius": 250, "log10_per_second": {"r²SCAN+rVV10": 5.3, "CCSD(T) on a cluster": 2.4, "HSE06-D3(BJ)": 4.4, "rev-vdW-DF2": 5.4, "RPBE": null, "ωB97M-V on a cluster": 3.6}, "spread_in_decades": 3.0}, {"celsius": 600, "log10_per_second": {"r²SCAN+rVV10": 7.0, "CCSD(T) on a cluster": 5.3, "HSE06-D3(BJ)": 6.5, "rev-vdW-DF2": 7.1, "RPBE": null, "ωB97M-V on a cluster": 6.0}, "spread_in_decades": 1.8}]}]}, "states": {"about": "All of these are r²SCAN+rVV10's, unless a key names another method. An atom's number is its place in the cell, and a bonded neighbour is any atom within about 1.3 times the sum of the covalent radii, which at a saddle can be a mere contact. Energies count from the surface before the step, with any arriving gas far away. An imaginary wavenumber is from DFT's curvature along a direction that the optimiser's model gave, so its size is roughly a lower limit. Stiff vibrations are the harmonic ones above 1300 cm⁻¹, of the atoms around the reacting bonds alone. A slab's gap and edges are those of the whole thin slab at its k-points, surface states and underside included, so they aren't the material's own. Where a molecule has no bound empty level, its LUMO is a state of its box. The dipole is the whole cell's, and is positive where its positive end is on top. Bader's charges are from VASP's smooth valence density, in basins that critic2 found, and in tests lay up to 0.23 e from those of our DFT code (about 6% of Si's, and 10% of H's). ", "in_order": [{"state": "the surface before the step", "is": "a minimum", "lengths_Å": {"Si112–N111": 1.69}, "stiff_vibrations_per_cm": [1439, 1441, 3030, 3113, 3119, 3451], "bonded_neighbours_Å": {"N111": "H119 1.02, Si112 1.69, Si81 1.71", "Si112": "F117 1.60, F118 1.60, N111 1.69, C113 1.83"}, "bader_charges_e": {"N111": -2.02, "Si112": 3.11}, "gap_eV": {"r²SCAN+rVV10": 6.02, "HSE06-D3(BJ)": 6.91}, "band_edges_from_the_vacuum_eV": {"r²SCAN+rVV10": {"highest_filled": -7.23, "lowest_empty": -1.21}, "HSE06-D3(BJ)": {"highest_filled": -8.0, "lowest_empty": -1.09}}, "dipole_e_Å": 0.26, "angles_deg": {"Si112–N111–Si81": 131}}, {"state": "the first arriving gas", "is": "a molecule of HF", "lengths_Å": {"F120–H121": 0.92}, "stiff_vibrations_per_cm": [4055], "bonded_neighbours_Å": {"F120": "H121 0.92", "H121": "F120 0.92"}, "bader_charges_e": {"F120": -0.77, "H121": 0.77}, "homo_lumo_gap_eV": {"r²SCAN+rVV10": 9.72, "HSE06-D3(BJ)": 10.73}}, {"state": "the second arriving gas", "is": "a molecule of H₂O", "lengths_Å": {"O122–H123": 0.96}, "stiff_vibrations_per_cm": [1629, 3778, 3882], "bonded_neighbours_Å": {"O122": "H123 0.96, H124 0.96", "H123": "O122 0.96"}, "bader_charges_e": {"O122": -1.25, "H123": 0.62}, "homo_lumo_gap_eV": {"r²SCAN+rVV10": 7.19, "HSE06-D3(BJ)": 7.95}}, {"state": "the adsorbed complex", "is": "a minimum off the path, the lowest that was found with the gas whole, which may lie at another site", "energy_eV": -1.42, "lengths_Å": {"O122–H121": 1.4, "F120–H121": 1.02, "O122–H123": 0.97, "F120–H103": 1.66, "H124–O100": 1.79}, "bonded_neighbours_Å": {"O100": "H104 0.97, Si76 1.64", "H103": "O99 0.98", "F120": "H121 1.02", "H121": "F120 1.02", "O122": "H123 0.97, H124 0.98", "H123": "O122 0.97", "H124": "O122 0.98"}, "bader_charges_e": {"O100": -1.49, "H103": 0.71, "F120": -0.81, "H121": 0.75, "O122": -1.3, "H123": 0.67, "H124": 0.68, "sum over the atoms from the gas": -0.01}, "gap_eV": {"r²SCAN+rVV10": 6.16, "HSE06-D3(BJ)": 7.08}, "dipole_e_Å": 0.12}, {"state": "the path's start", "is": "a minimum", "energy_eV": -1.26, "lengths_Å": {"Si112–F120": 4.03, "O122–H121": 1.47, "N111–H123": 2.22, "F120–H121": 0.99, "O122–H123": 0.97, "Si112–N111": 1.71}}, {"state": "saddle 1", "is": "a saddle", "energy_eV": -0.84, "lengths_Å": {"Si112–F120": 1.81, "O122–H121": 1.02, "N111–H123": 1.59, "F120–H121": 1.51, "O122–H123": 1.07, "Si112–N111": 1.79}, "angles_deg": {"H121–F120–Si112": 110, "N111–Si112–F120": 86, "F120–H121–O122": 147, "H123–O122–H121": 94, "O122–H123–N111": 153, "Si112–N111–H123": 102}, "bonded_neighbours_Å": {"N111": "H119 1.03, Si81 1.73, Si112 1.79", "Si112": "F118 1.64, F117 1.69, F120 1.81, N111 1.79, C113 1.85", "F120": "Si112 1.81", "H121": "O122 1.02", "O122": "H124 1.00, H121 1.02, H123 1.07", "H123": "O122 1.07"}, "bader_charges_e": {"N111": -1.94, "Si112": 3.13, "F120": -0.85, "H121": 0.71, "O122": -1.32, "H123": 0.65}, "gap_eV": {"r²SCAN+rVV10": 6.25, "HSE06-D3(BJ)": 7.15}, "dipole_e_Å": -0.05}, {"state": "intermediate 1", "is": "a minimum", "energy_eV": -1.18, "lengths_Å": {"Si112–F120": 1.7, "O122–H121": 0.97, "N111–H123": 1.06, "F120–H121": 1.98, "O122–H123": 1.75, "Si112–N111": 1.91}}, {"state": "saddle 2", "is": "a saddle", "energy_eV": -1.13, "lengths_Å": {"Si112–F120": 1.67, "O122–H121": 0.96, "N111–H123": 1.05, "F120–H121": 2.7, "O122–H123": 1.8, "Si112–N111": 1.98}, "angles_deg": {"H121–F120–Si112": 100, "N111–Si112–F120": 81, "F120–H121–O122": 114, "H123–O122–H121": 102, "O122–H123–N111": 162, "Si112–N111–H123": 103}, "bonded_neighbours_Å": {"N111": "H119 1.03, H123 1.05, Si81 1.77, Si112 1.98", "Si112": "F118 1.64, F117 1.67, F120 1.67, C113 1.85, N111 1.98", "F120": "Si112 1.67", "H121": "O122 0.96", "O122": "H121 0.96, H124 0.97", "H123": "N111 1.05"}, "bader_charges_e": {"N111": -1.77, "Si112": 3.14, "F120": -0.86, "H121": 0.65, "O122": -1.3, "H123": 0.54}, "gap_eV": {"r²SCAN+rVV10": 6.34, "HSE06-D3(BJ)": 7.28}, "dipole_e_Å": -0.17}, {"state": "the path's end", "is": "a minimum", "energy_eV": -1.39, "lengths_Å": {"Si112–F120": 1.59, "O122–H121": 0.96, "N111–H123": 1.02, "F120–H121": 5.19, "O122–H123": 2.02, "Si112–N111": 2.96}, "bonded_neighbours_Å": {"N111": "H119 1.02, H123 1.02, Si81 1.70", "Si112": "F118 1.59, F117 1.59, F120 1.59, C113 1.82", "F120": "Si112 1.59", "H121": "O122 0.96", "O122": "H121 0.96, H124 0.97", "H123": "N111 1.02"}, "bader_charges_e": {"N111": -1.69, "Si112": 3.14, "F120": -0.85, "H121": 0.63, "O122": -1.28, "H123": 0.5}, "gap_eV": {"r²SCAN+rVV10": 5.47, "HSE06-D3(BJ)": 6.35}, "dipole_e_Å": 0.25}, {"state": "the surface after the step", "is": "a minimum", "lengths_Å": {"N111–H123": 1.01}, "stiff_vibrations_per_cm": [1576, 3544, 3633], "bonded_neighbours_Å": {"N111": "H123 1.01, H119 1.01, Si81 1.69", "H123": "N111 1.01"}, "bader_charges_e": {"N111": -1.68, "H123": 0.45}, "gap_eV": {"r²SCAN+rVV10": 5.34, "HSE06-D3(BJ)": 6.23}, "band_edges_from_the_vacuum_eV": {"r²SCAN+rVV10": {"highest_filled": -6.7, "lowest_empty": -1.35}, "HSE06-D3(BJ)": {"highest_filled": -7.5, "lowest_empty": -1.27}}, "dipole_e_Å": 0.16}, {"state": "the first leaving gas", "is": "a molecule of H₂O", "lengths_Å": {"O122–H121": 0.96}, "stiff_vibrations_per_cm": [1632, 3777, 3881], "bonded_neighbours_Å": {"H121": "O122 0.96", "O122": "H121 0.96, H124 0.96"}, "bader_charges_e": {"H121": 0.61, "O122": -1.22}, "homo_lumo_gap_eV": {"r²SCAN+rVV10": 7.2, "HSE06-D3(BJ)": 7.96}}, {"state": "the second leaving gas", "is": "a molecule of SiCH₃F₃", "lengths_Å": {"Si112–F120": 1.58}, "stiff_vibrations_per_cm": [1441, 1443, 3039, 3124, 3128], "bonded_neighbours_Å": {"Si112": "F120 1.58, F118 1.58, F117 1.58, C113 1.82", "F120": "Si112 1.58"}, "bader_charges_e": {"Si112": 3.17, "F120": -0.84}, "homo_lumo_gap_eV": {"r²SCAN+rVV10": 8.92, "HSE06-D3(BJ)": 9.4}}]}, "structures": {"about": "Positions in Å of the reacting groups and the atoms that hold them, with the vacuum along +z. The minima and saddles are r²SCAN+rVV10's. The slab is periodic in its plane, so two bonded atoms may be printed a cell apart.", "the path's start": "Si81 5.08 12.22 12.78; N111 4.84 11.41 14.28; Si112 4.06 11.96 15.69; C113 5.11 12.29 17.15; H114 5.88 13.03 16.91; H115 4.51 12.68 17.97; H116 5.62 11.38 17.48; F117 3.26 13.30 15.34; F118 2.95 10.88 16.08; H119 4.73 10.40 14.12; F120 5.27 8.16 16.29; H121 5.98 8.85 16.17; O122 7.01 9.84 15.84; H123 6.63 10.47 15.20; H124 7.67 9.32 15.33", "saddle 1": "Si81 5.10 12.24 12.79; N111 4.99 11.34 14.26; Si112 4.14 11.70 15.79; C113 4.96 12.63 17.17; H114 5.45 13.52 16.78; H115 4.19 12.98 17.86; H116 5.68 12.04 17.75; F117 3.40 13.09 15.17; F118 2.67 10.98 15.93; H119 4.77 10.36 14.02; F120 4.78 10.13 16.39; H121 6.25 10.01 16.06; O122 7.02 10.31 15.47; H123 6.40 10.83 14.77; H124 7.49 9.53 15.05", "saddle 2": "Si81 5.08 12.29 12.75; N111 4.82 11.44 14.28; Si112 3.71 11.95 15.84; C113 4.84 12.51 17.19; H114 5.87 12.59 16.86; H115 4.53 13.51 17.54; H116 4.81 11.83 18.04; F117 3.46 13.39 15.03; F118 2.14 11.95 16.29; H119 4.45 10.51 14.04; F120 3.74 10.29 16.05; H121 6.39 9.88 16.40; O122 6.94 10.29 15.72; H123 5.73 11.15 14.72; H124 7.43 9.56 15.31", "the path's end": "Si81 5.11 12.28 12.81; N111 4.97 11.54 14.33; Si112 3.39 12.41 16.68; C113 5.12 12.54 17.25; H114 5.68 13.20 16.59; H115 5.14 12.94 18.27; H116 5.61 11.57 17.24; F117 2.97 13.44 15.54; F118 2.41 12.77 17.87; H119 4.38 10.71 14.32; F120 2.90 10.96 16.23; H121 8.09 10.80 16.11; O122 7.30 10.33 15.83; H123 5.86 11.25 14.75; H124 7.64 9.55 15.36"}, "run_times": ["relaxations with the learned potential PET-MAD and D3(BJ) (119 atoms): 254 s on 8 vCPUs (AMD EPYC).", "search for the step's paths with the learned potential PET-MAD and D3(BJ) (124 atoms): 3,656 s on 16 vCPUs (Intel Xeon).", "starts for a second search with the learned potential PET-MAD and D3(BJ) (124 atoms): 440 s on 8 vCPUs (AMD EPYC).", "searches for saddles and their ends with a learned potential, and not DFT (124 atoms): 200 s on one shared H100.", "single points on a second search's paths with the learned potential PET-MAD and D3(BJ) (124 atoms): 174 s on 4 vCPUs (AMD EPYC).", "search for the lowest product with the learned potential PET-MAD and D3(BJ), 2 runs (121 to 124 atoms): 275 to 306 s each on 16 vCPUs (Intel Xeon).", "first guesses at the step's saddles with the learned potential PET-MAD and D3(BJ) (121 atoms): 593 s on 16 vCPUs (AMD EPYC).", "relaxations with a learned potential, and not DFT (113 atoms): 30 s on one shared H100.", "checks of the proposed structures with the learned potential PET-MAD and D3(BJ) (121 atoms): 59 s on 8 vCPUs (AMD EPYC).", "search for adsorbed complexes with the learned potential PET-MAD and D3(BJ), 2 runs (124 atoms): 1,003 to 1,075 s each on 16 vCPUs (AMD EPYC).", "single points of a molecule or a capped cluster in HSE06-D3(BJ), ωB97M-V, r²SCAN+rVV10, in a triple-zeta basis, in PySCF, 10 runs (2 to 18 atoms): 10 to 116 s each on 8 vCPUs (AMD EPYC, Intel Xeon).", "CCSD(T) of a molecule or a capped cluster in a triple-zeta basis, with MP2 in a quadruple-zeta one, in PySCF, 6 runs (2 to 13 atoms): 6 to 103 s each on 8 vCPUs (AMD EPYC, Intel Xeon).", "CCSD(T) of a molecule or a capped cluster in a triple-zeta basis, with MP2 in a quadruple-zeta one, in PySCF, 4 runs (18 atoms): 433 to 631 s each on 16 vCPUs (AMD EPYC)."]}